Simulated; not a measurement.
{"formula": "K3NbTe4", "space_group": "I-43m", "property": "effective masses", "method": {"name": "r²SCAN+rVV10 without spin–orbit coupling or phonons, as the bare bands' conductivity masses, averaged over each edge's carriers at 300 K", "program": "The DFT code and BoltzTraP2 26.3.1", "known_error": "In our tests against HSE06 with spin–orbit coupling, r²SCAN's mean masses were 8% off for the electrons of 12 semiconductors and 13% off for the holes of nine, which were mostly too light."}, "notes": ["The distance to the next band is the least at one k-point, among the states within 0.1 eV of the edge.", "Spin–orbit coupling on its heavy atoms can change the masses markedly.", "Spin–orbit coupling splits a degenerate valence top, and in our tests on nine cubic crystals made the holes' density-of-states mass 1.8 times lighter.", "The remaining notes are on the crystal's structure and ground state.", "Without spin–orbit coupling, a narrow gap in r²SCAN+rVV10 of a compound of Sb, Te, Hg or Tl can be too wide as well as too narrow.", "With spin–orbit coupling a gap in r²SCAN+rVV10 is usually too narrow, so it needn't be nearer the real one than the gap without."], "caution": "The crystal's structure or ground state is in some doubt; see the notes after the results.", "structure": {"cell": {"a": 8.455}, "sites": [["K", "6b", 0, 0.5, 0.5], ["Nb", "2a", 0, 0, 0], ["Te", "8c", 0.1798, 0.1798, 0.1798]], "relaxed_in": "r²SCAN+rVV10", "starting_structure": "a calculated one, made by putting other elements into a structure from the Materials Project or the Crystallography Open Database and relaxing it with the learned potential PET-OMat"}, "values": {"electron_mass_mₑ": 0.94, "electron_density_of_states_mass_mₑ": 1.5, "effective_density_of_conduction_states_at_300_K_per_cm3": 4.4e+19, "conduction_bottom_at": "H", "distance_to_the_next_conduction_band_eV": 0.0, "hole_mass_mₑ": 0.8, "hole_density_of_states_mass_mₑ": 1.7, "effective_density_of_valence_states_at_300_K_per_cm3": 5.4e+19, "valence_top_at": "H", "distance_to_the_next_valence_band_eV": 0.0}, "ground_state": {"method": "r²SCAN+rVV10", "program": "dft", "energy_above_hull_meV_per_atom": 20, "magnetic_order": "none"}, "notes_on_the_results": {"notes": ["Two bands meet at the conduction bottom, to within 5 meV.", "Three bands meet at the valence top, to within 5 meV.", "The remaining notes are on the crystal's structure and ground state.", "The crystal lies 20 meV per atom above another structure of this formula, one built by analogy with a form of K₃NbS₄, in space group Pnma."]}, "run_times": {"this_property": ["r²SCAN+rVV10 single point with band energies, 4 runs (8 atoms, 32 k-points): from 8 s (bands at 16 k-points) to 37 s (bands at 56 k-points) on 4 vCPUs, summing to 81 s.", "r²SCAN+rVV10 single point with band energies, 2 runs (8 atoms, 32 k-points, bands at 320 k-points): 16 to 22 s each on 16 vCPUs.", "BoltzTraP2, band interpolation and Boltzmann transport (8 atoms, 5 bands, 116 irreducible k-points): 4 s on 4 vCPUs (Intel Xeon).", "Together these used 16 vCPU-minutes."]}}